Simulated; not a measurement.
{"series": "A free film of a compound in the phase rutile (P4₂/mnm) with (100) faces, 8 layers of cations thick, at its crystal's own lattice, bare", "what_changes": "the compound", "about": "These values are gathered from the members' own records, and the series may have further members that aren't given here. A pair of members is compared in the methods that have both. The methods disagree on it if two put it in opposite orders, each by more than any stated margin, and it's otherwise too close to tell if one is within that margin. Signs are counted likewise. A percentage is null where the mean size is within the margin. Agreement between methods doesn't show that they're right.", "quantities": [{"quantity": "the mean surface energy of its two faces, in J/m²", "methods_and_checks": ["Single points, in VASP unless another code is named, on r²SCAN+rVV10 structures that the learned potential PET-MAD searched, at 0 K with static nuclei. One-shot HSE06 is HSE06's energy and levels on r²SCAN+rVV10's orbitals, without self-consistency. r²SCAN+rVV10's bare surface energies, as means over Wulff shapes, against 17 measured on oxides, nearly all by calorimetry on powders: 28% off on average (our mark is 25%), and 7 are too large in size; the changes between them are 79% off (mark 50%), and 37 of 49 go the right way. This missed our marks. The measurements disagree too: monoclinic ZrO2 has 3.45 J/m² by its heat of solution (Radha et al., 2009), and 1.93 by that of adsorbing water (Drazin and Castro, 2015). r²SCAN+rVV10's shifts of the outer atoms, against 18 from diffraction on TiO2, Al2O3, MgO and ZnO: 64% off on average (our mark is 40%), and 12 are too large in size; 16 of 18 have the right sign. This missed our marks. A search with twice the effort, from another seed, found a lower form, by over 0.02 J/m², in 0 of 40 bare films that keep their phase. The largest gain was 0.00 J/m², or 0% of their mean surface energy. The records give the forms so found, but a film with no such start may have missed as much."], "members": [{"member": "TiO2", "r²SCAN+rVV10": 1.168, "r²SCAN": 0.923, "PBEsol": 0.816, "LDA": 1.076, "one-shot HSE06": 0.755, "HSE06": 0.768}, {"member": "SnO2", "r²SCAN+rVV10": 1.683, "r²SCAN": 1.452, "PBEsol": 1.267, "LDA": 1.536, "one-shot HSE06": 1.342}, {"member": "GeO2", "r²SCAN+rVV10": 1.477, "r²SCAN": 1.195, "PBEsol": 1.035, "LDA": 1.368, "one-shot HSE06": 1.042}], "agreement": {"margin": 0.02, "all methods": {"on_each_member's_sign": {"agree": 3, "disagree": 0}, "on_each_pair's_order": {"agree": 3, "disagree": 0}}, "r²SCAN against r²SCAN+rVV10": {"on_each_member's_sign": {"agree": 3, "disagree": 0}, "on_each_pair's_order": {"agree": 3, "disagree": 0}, "mean_difference": -0.253, "mean_absolute_difference_as_percent_of_the_mean_size": 17.5, "mean_absolute_difference_in_changes_between_members_as_percent_of_their_mean_size": 9.9}, "PBEsol against r²SCAN+rVV10": {"on_each_member's_sign": {"agree": 3, "disagree": 0}, "on_each_pair's_order": {"agree": 3, "disagree": 0}, "mean_difference": -0.403, "mean_absolute_difference_as_percent_of_the_mean_size": 28.0, "mean_absolute_difference_in_changes_between_members_as_percent_of_their_mean_size": 17.5}, "LDA against r²SCAN+rVV10": {"on_each_member's_sign": {"agree": 3, "disagree": 0}, "on_each_pair's_order": {"agree": 3, "disagree": 0}, "mean_difference": -0.116, "mean_absolute_difference_as_percent_of_the_mean_size": 8.0, "mean_absolute_difference_in_changes_between_members_as_percent_of_their_mean_size": 10.7}, "one-shot HSE06 against r²SCAN+rVV10": {"on_each_member's_sign": {"agree": 3, "disagree": 0}, "on_each_pair's_order": {"agree": 3, "disagree": 0}, "mean_difference": -0.396, "mean_absolute_difference_as_percent_of_the_mean_size": 27.5, "mean_absolute_difference_in_changes_between_members_as_percent_of_their_mean_size": 18.3}}}, {"quantity": "the film's energy over the compound's usual crystal, in meV per cation", "methods_and_checks": ["Single points, in VASP unless another code is named, on r²SCAN+rVV10 structures that the learned potential PET-MAD searched, at 0 K with static nuclei. One-shot HSE06 is HSE06's energy and levels on r²SCAN+rVV10's orbitals, without self-consistency. r²SCAN+rVV10's bare surface energies, as means over Wulff shapes, against 17 measured on oxides, nearly all by calorimetry on powders: 28% off on average (our mark is 25%), and 7 are too large in size; the changes between them are 79% off (mark 50%), and 37 of 49 go the right way. This missed our marks. The measurements disagree too: monoclinic ZrO2 has 3.45 J/m² by its heat of solution (Radha et al., 2009), and 1.93 by that of adsorbing water (Drazin and Castro, 2015). r²SCAN+rVV10's shifts of the outer atoms, against 18 from diffraction on TiO2, Al2O3, MgO and ZnO: 64% off on average (our mark is 40%), and 12 are too large in size; 16 of 18 have the right sign. This missed our marks. A search with twice the effort, from another seed, found a lower form, by over 0.02 J/m², in 0 of 40 bare films that keep their phase. The largest gain was 0.00 J/m², or 0% of their mean surface energy. The records give the forms so found, but a film with no such start may have missed as much."], "members": [{"member": "TiO2", "r²SCAN+rVV10": 246.5, "r²SCAN": 194.9, "PBEsol": 172.3, "LDA": 227.2, "one-shot HSE06": 159.4, "HSE06": 162.0}, {"member": "SnO2", "r²SCAN+rVV10": 399.0, "r²SCAN": 344.3, "PBEsol": 300.3, "LDA": 364.2, "one-shot HSE06": 318.1}, {"member": "GeO2", "r²SCAN+rVV10": 291.7, "r²SCAN": 236.1, "PBEsol": 204.5, "LDA": 270.2, "one-shot HSE06": 205.8}], "agreement": {"margin": 3.0, "all methods": {"on_each_member's_sign": {"agree": 3, "disagree": 0}, "on_each_pair's_order": {"agree": 3, "disagree": 0}}, "r²SCAN against r²SCAN+rVV10": {"on_each_member's_sign": {"agree": 3, "disagree": 0}, "on_each_pair's_order": {"agree": 3, "disagree": 0}, "mean_difference": -54.0, "mean_absolute_difference_as_percent_of_the_mean_size": 17.3, "mean_absolute_difference_in_changes_between_members_as_percent_of_their_mean_size": 2.6}, "PBEsol against r²SCAN+rVV10": {"on_each_member's_sign": {"agree": 3, "disagree": 0}, "on_each_pair's_order": {"agree": 3, "disagree": 0}, "mean_difference": -86.7, "mean_absolute_difference_as_percent_of_the_mean_size": 27.8, "mean_absolute_difference_in_changes_between_members_as_percent_of_their_mean_size": 16.1}, "LDA against r²SCAN+rVV10": {"on_each_member's_sign": {"agree": 3, "disagree": 0}, "on_each_pair's_order": {"agree": 3, "disagree": 0}, "mean_difference": -25.2, "mean_absolute_difference_as_percent_of_the_mean_size": 8.1, "mean_absolute_difference_in_changes_between_members_as_percent_of_their_mean_size": 10.2}, "one-shot HSE06 against r²SCAN+rVV10": {"on_each_member's_sign": {"agree": 3, "disagree": 0}, "on_each_pair's_order": {"agree": 3, "disagree": 0}, "mean_difference": -84.6, "mean_absolute_difference_as_percent_of_the_mean_size": 27.1, "mean_absolute_difference_in_changes_between_members_as_percent_of_their_mean_size": 4.1}}}, {"quantity": "the film's gap, in eV", "methods_and_checks": ["Single points, in VASP unless another code is named, on r²SCAN+rVV10 structures that the learned potential PET-MAD searched, at 0 K with static nuclei. One-shot HSE06 is HSE06's energy and levels on r²SCAN+rVV10's orbitals, without self-consistency. The crystals' ionisation energies in HSE06, one-shot or self-consistent, against 9 from photoemission on oxides and GaN: 7% off on average (our mark is 10%), and 3 are too large in size; the changes between them are 71% off (mark 50%), and 24 of 27 go the right way. This missed our marks. A search with twice the effort, from another seed, found a lower form, by over 0.02 J/m², in 0 of 40 bare films that keep their phase. The largest gain was 0.00 J/m², or 0% of their mean surface energy. The records give the forms so found, but a film with no such start may have missed as much. One-shot gaps are wider than self-consistent ones by 10% in TiO2, 32% in CeO2, and within 5% of them in our other compounds that had both."], "members": [{"member": "TiO2", "r²SCAN+rVV10": 2.43, "one-shot HSE06": 4.03, "HSE06": 3.61}, {"member": "SnO2", "r²SCAN+rVV10": 1.99, "one-shot HSE06": 3.0}, {"member": "GeO2", "r²SCAN+rVV10": 2.68, "one-shot HSE06": 3.89}], "agreement": {"margin": 0.05, "all methods": {"on_each_member's_sign": {"agree": 3, "disagree": 0}, "on_each_pair's_order": {"agree": 2, "disagree": 1}}, "one-shot HSE06 against r²SCAN+rVV10": {"on_each_member's_sign": {"agree": 3, "disagree": 0}, "on_each_pair's_order": {"agree": 2, "disagree": 1}, "mean_difference": 1.27, "mean_absolute_difference_as_percent_of_the_mean_size": 53.8, "mean_absolute_difference_in_changes_between_members_as_percent_of_their_mean_size": 85.5}}}, {"quantity": "the crystal's ionisation energy through the film's faces, as their mean, in eV", "methods_and_checks": ["Single points, in VASP unless another code is named, on r²SCAN+rVV10 structures that the learned potential PET-MAD searched, at 0 K with static nuclei. One-shot HSE06 is HSE06's energy and levels on r²SCAN+rVV10's orbitals, without self-consistency. The crystals' ionisation energies in HSE06, one-shot or self-consistent, against 9 from photoemission on oxides and GaN: 7% off on average (our mark is 10%), and 3 are too large in size; the changes between them are 71% off (mark 50%), and 24 of 27 go the right way. This missed our marks. A search with twice the effort, from another seed, found a lower form, by over 0.02 J/m², in 0 of 40 bare films that keep their phase. The largest gain was 0.00 J/m², or 0% of their mean surface energy. The records give the forms so found, but a film with no such start may have missed as much. One-shot gaps are wider than self-consistent ones by 10% in TiO2, 32% in CeO2, and within 5% of them in our other compounds that had both."], "members": [{"member": "TiO2", "r²SCAN+rVV10": 7.71, "one-shot HSE06": 8.4, "HSE06": 8.46}, {"member": "SnO2", "r²SCAN+rVV10": 8.38, "one-shot HSE06": 9.26}, {"member": "GeO2", "r²SCAN+rVV10": 8.64, "one-shot HSE06": 9.54}], "agreement": {"margin": 0.05, "all methods": {"on_each_member's_sign": {"agree": 3, "disagree": 0}, "on_each_pair's_order": {"agree": 3, "disagree": 0}}, "one-shot HSE06 against r²SCAN+rVV10": {"on_each_member's_sign": {"agree": 3, "disagree": 0}, "on_each_pair's_order": {"agree": 3, "disagree": 0}, "mean_difference": 0.823, "mean_absolute_difference_as_percent_of_the_mean_size": 10.0, "mean_absolute_difference_in_changes_between_members_as_percent_of_their_mean_size": 22.6}}}, {"quantity": "the mean surface stress, in N/m", "methods_and_checks": ["Single points, in VASP unless another code is named, on r²SCAN+rVV10 structures that the learned potential PET-MAD searched, at 0 K with static nuclei. One-shot HSE06 is HSE06's energy and levels on r²SCAN+rVV10's orbitals, without self-consistency. It hasn't been checked against measurements. A search with twice the effort, from another seed, found a lower form, by over 0.02 J/m², in 0 of 40 bare films that keep their phase. The largest gain was 0.00 J/m², or 0% of their mean surface energy. The records give the forms so found, but a film with no such start may have missed as much."], "members": [{"member": "TiO2", "r²SCAN+rVV10": 0.05}, {"member": "SnO2", "r²SCAN+rVV10": 2.27}, {"member": "GeO2", "r²SCAN+rVV10": 2.32}]}]}